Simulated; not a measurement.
{"formula": "BaVF5", "space_group": "C2/c", "property": "electronic permittivity and Born charges", "method": {"name": "HSE06 perturbation theory, with the ions held, on the structure from r²SCAN+U (U = 1 eV on V), in its magnetic order", "program": "dft", "known_error": "In our tests of HSE06 on 15 magnetic insulators, beside four in which it gave no value or didn't finish, the electronic permittivity was typically 6% from the measured one, and no crystal's mean error was much over 10%, except in two compounds of Eu, whose values were 20 and 51% too high."}, "notes": ["The indices and the reflectance, at normal incidence, hold well below the gap and above the vibrations, and the polarisability is by Clausius and Mossotti's relation. A single permittivity is a mean over directions, and the single index and the reflectance follow from the mean electronic permittivity. The principal indices are listed lowest first, and the birefringence is their spread.", "Tensors have x along a and y in the plane of a and b, and a Born tensor is that of the atom at its site's listed position, with a row for each direction of the field. An element's sites are numbered in the structure's order.", "The structure's stability wasn't tested in HSE06.", "The remaining notes are on the crystal's structure and ground state.", "In our tests on five chlorides and bromides, the gap in r²SCAN with a U was up to 1.5 eV too narrow. We have tested no fluoride, whose gap may be several eV too narrow.", "r²SCAN+U can choose the wrong magnetic order, or give one to a crystal that really has none."], "caution": "The crystal's structure or ground state is in some doubt; see the notes after the results.", "values": {"electronic_permittivity": 2.11, "refractive_index": 1.45, "principal_refractive_indices": [1.434, 1.459, 1.469], "birefringence": 0.036, "reflectance_below_the_gap": 0.034, "electronic_polarisability_Å3_per_formula_unit": 8.16, "electronic_permittivity_tensor": [[2.14, 0, 0.04], [0, 2.13, 0], [0.04, 0, 2.07]], "born_charges_e": [{"site": "Ba", "mean": 2.67, "tensor": [[2.72, 0, 0.08], [0, 2.72, 0], [0.09, 0, 2.57]]}, {"site": "V", "mean": 3.38, "tensor": [[3.55, -0.14, 0.28], [-0.06, 3.51, 0.02], [0.27, 0.1, 3.07]]}, {"site": "F1", "mean": -1.16, "tensor": [[-0.77, 0, 0.56], [0, -0.95, 0], [0.56, 0, -1.76]]}, {"site": "F2", "mean": -1.23, "tensor": [[-0.7, -0.09, 0.19], [-0.09, -1.97, 0.13], [0.19, 0.13, -1.02]]}, {"site": "F3", "mean": -1.22, "tensor": [[-2.05, -0.13, -0.66], [-0.11, -0.68, -0.06], [-0.66, -0.05, -0.92]]}]}, "structure": {"cell": {"a": 9.72, "b": 7.038, "c": 8.095, "beta": 114.36}, "sites": [["Ba", "4e", 0, 0.449, 0.25], ["V", "4a", 0, 0, 0], ["F", "4e", 0, 0.06, 0.25], ["F", "8f", 0.0132, 0.2714, 0.9709], ["F", "8f", 0.2124, 0.0193, 0.6071]], "relaxed_in": "r²SCAN+U (U = 1 eV on V)", "starting_structure": "a calculated one from the Alexandria database"}, "ground_state": {"method": "r²SCAN+U", "program": "dft", "energy_above_hull_meV_per_atom": 62, "magnetic_order": "antiferromagnetic"}, "notes_on_the_results": {"notes": ["The remaining notes are on the crystal's structure and ground state.", "The crystal lies 62 meV per atom above another structure of this formula, one built by analogy with a form of BaMnF₅, in space group P2_12_12_1."]}, "run_times": {"this_property": ["HSE06 single point (14 atoms, 18 k-points, spin-polarised): 2.4 min on 16 vCPUs (AMD EPYC).", "HSE06 DFPT permittivity and Born charges with their ground state (14 atoms, 18 k-points, further k-points of its own for the field's response, spin-polarised): 3.6 min on 32 vCPUs (Intel Xeon).", "Together these used 2.6 vCPU-hours."]}}